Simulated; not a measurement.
{"title": "The residual resistivity of RuAl (CsCl type) with Hf on sites of Al, 2.8 for each 100 of all its sites, which is 6% of its Al sites", "composition, at.%": {"Ru": 50.0, "Al": 47.2, "Hf": 2.8}, "the perfect crystal": "RuAl (CsCl type), Pm-3m (221)", "series": ["The residual resistivity of RuAl (CsCl type) with Hf on sites of Al", "The residual resistivity of RuAl (CsCl type) with defects, about 3 for each 100 of all the crystal's sites", "The residual resistivity of aluminides with Hf on sites of Al, about 3 for each 100 of all the crystal's sites"], "method": "The Kubo–Greenwood formula, summed by our own script on the levels and velocities of plane-wave PAW DFT in VASP 6.6.1, in r²SCAN, PBEsol and LDA, all on structures that PBEsol relaxed at 400 eV on 2×2×2 k-points. Each method has one self-consistent run on each cell, on 8 other inequivalent k-points, at 400 eV, with a Gaussian smearing of 0.1 eV and the PBE PAW datasets Al, Ru and Hf_pv. The runs have no spin, and no moments were tried. A periodic cell conducts perfectly by itself, so each one's conductivity, as a mean over directions, was summed with an added scattering rate η of 0.1 to 0.5 eV (a Lorentzian's half width), and fitted to 1/(ρ + aη) + cη. The result is the cells' mean ρ, and the extrapolation is our own. The atoms are at rest, so it leaves out phonons, as well as grain boundaries, surfaces, spin–orbit coupling and localisation beyond the cell.", "structures found by": "Three supercells of different shapes each had 106 Ru and 106 Al sites. In each, 6 random Al atoms were replaced by Hf. Each cell was shaken and relaxed on the learned potential PET-MAD, and PBEsol then relaxed its atoms and its cell. The disorder is frozen in, and wasn't annealed. We didn't calculate whether the crystal would hold so much, or would hold it in this form, so a real film may instead have other defects, clusters or a second phase.", "our tests": "We compared about 680 of our results with about 3 defects for each 100 sites, in PBEsol, with the dilute limit by another method and program, which they needn't match exactly. In hosts with ample carriers, about 530 defects with no spin gave a median of 0.99 times that limit, with four fifths between 0.78 and 1.22 times, and all between 0.3 and 2.5. Another 70 weak scatterers, whose limit is under 5 µΩ·cm, gave 0.8 to 2.3 times, and 34 that were run with spin 0.2 to 1.9. In semimetals and other hosts with few carriers, 46 gave 0.1 to 3.3 times. That leaves out the cases that we call unresolved and ten whose guests lay in another place, and no larger amount was compared. The functionals share these errors, so their spread is no bound on them.", "lab check": "This method narrowly passed its lab check on crystals. r²SCAN (or PBEsol, for three with moments) was off by a factor of 1.32 on average, where our limit for passing is 1.35, against the measured residual resistivities of 21 crystals with 2 to 26% of vacancies or solutes. It gave 0.6 to 1.3 times the measured value, but 3.5 times for one nitride whose perfect crystal is unstable. It put in the right order all ten pairs that differ only in amount, and whose measured values differ by over 20%. None had interstitials or exchanged atoms, and none was of NiAl, TiN, Ru, Mo, Rh or Ir.", "results": {"r²SCAN": {"the residual resistivity, in µΩ·cm": 10.7, "the same from each cell alone, µΩ·cm": [10.2, 10.9, 10.9], "the same from η of 0.2 to 0.6 eV, µΩ·cm": 11.5, "the same for the perfect crystal, which should give zero, µΩ·cm": 0.2, "states at the Fermi level, per eV and atom": 0.76, "the perfect crystal's states there": 0.78}, "PBEsol": {"the residual resistivity, in µΩ·cm": 11.0, "the same from each cell alone, µΩ·cm": [10.6, 10.7, 11.6], "the same from η of 0.2 to 0.6 eV, µΩ·cm": 11.9, "the same for the perfect crystal, which should give zero, µΩ·cm": 0.2, "states at the Fermi level, per eV and atom": 0.8, "the perfect crystal's states there": 0.81}, "LDA": {"the residual resistivity, in µΩ·cm": 11.1, "the same from each cell alone, µΩ·cm": [10.8, 10.9, 11.8], "the same from η of 0.2 to 0.6 eV, µΩ·cm": 12.1, "the same for the perfect crystal, which should give zero, µΩ·cm": 0.2, "states at the Fermi level, per eV and atom": 0.8, "the perfect crystal's states there": 0.81}}, "the methods' range, as % of their mean": 4, "the resistivity over the number of defects for each 100 of all the sites, µΩ·cm": {"r²SCAN": 3.8, "PBEsol": 3.9, "LDA": 3.9}, "the relaxed cells, in PBEsol": {"density, g/cm³": 8.46, "the perfect crystal's density, g/cm³": 8.06, "swelling over the perfect crystal with as many sites, % by volume (unsure by 0.5 points or more)": 1.6, "the largest principal strain of any cell against the perfect crystal, at equal volumes, % (unsure by up to 2 points)": 0.2, "rms move of the atoms from their sites, Å": 0.04, "shortest and typical distance from an atom of the first element to the nearest of the second, Å": {"Hf–Hf": [3.11, 4.71], "Hf–Al": [2.92, 2.97], "Hf–Ru": [2.6, 2.64], "Al–Al": [2.92, 2.96], "Al–Ru": [2.52, 2.57], "Ru–Ru": [2.87, 2.94]}}, "the first cell": {"vectors, Å": [[-0.003, -11.973, 5.986], [2.988, -5.988, -11.976], [14.955, 2.999, 2.996]], "atoms, Å": [["Al", 4.44, -10.5, -7.51], ["Al", 4.47, -16.45, -4.51], ["Al", 4.46, -13.48, -4.5], ["Al", 4.47, -13.47, -1.49], ["Al", 4.46, -10.5, -4.48], ["Al", 4.45, -10.49, -1.47], ["Al", 4.46, -10.48, 1.49], ["Al", 4.48, -10.47, 4.49], ["Al", 4.47, -7.49, -4.48], ["Al", 4.47, -7.49, -1.45], ["Al", 4.46, -7.47, 1.48], ["Al", 4.47, -7.48, 4.47], ["Al", 4.47, -4.47, -7.52], ["Al", 4.47, -4.46, -4.47], ["Al", 4.47, -4.47, -1.46], ["Al", 4.5, -4.51, 1.48], ["Al", 7.49, -10.51, -7.5], ["Al", 4.47, -13.47, 1.48], ["Al", 4.48, -1.49, -1.47], ["Al", 4.46, -1.53, 1.48], ["Al", 7.46, -16.44, -4.51], ["Al", 7.43, -13.46, -4.5], ["Al", 7.46, -13.47, -1.48], ["Al", 7.48, -10.49, -1.48], ["Al", 7.48, -10.48, 1.49], ["Al", 7.47, -7.49, -7.5], ["Al", 7.48, -7.47, -1.47], ["Al", 7.48, -7.47, 1.48], ["Al", 7.51, -7.49, 4.46], ["Al", 10.49, -13.46, -4.49], ["Al", 7.49, -4.46, -7.5], ["Al", 7.48, -4.45, -4.45], ["Al", 7.48, -4.47, -1.48], ["Al", 7.48, -4.49, 1.5], ["Al", 7.51, -4.51, 4.46], ["Al", 7.46, -13.46, 1.5], ["Al", 7.48, -1.5, -1.49], ["Al", 7.49, -1.52, 1.5], ["Al", 10.5, -7.47, -7.52], ["Al", 7.49, -10.47, 7.48], ["Al", 10.5, -13.48, -1.47], ["Al", 10.49, -10.49, -4.49], ["Al", 10.5, -10.49, -1.47], ["Al", 10.48, -10.47, 1.48], ["Al", 10.48, -10.47, 4.49], ["Al", 10.49, -7.49, -4.48], ["Al", 10.5, -7.46, -1.47], ["Al", 10.49, -7.46, 1.47], ["Al", 10.49, -7.47, 4.49], ["Al", 13.49, -13.43, -4.5], ["Al", 10.49, -4.47, -4.48], ["Al", 10.5, -4.47, -1.47], ["Al", 10.47, -4.49, 1.5], ["Al", 10.47, -4.49, 4.49], ["Al", 10.5, -1.5, -4.49], ["Al", 10.49, -1.5, -1.49], ["Al", 10.51, -1.53, 1.5], ["Al", 13.47, -7.5, -7.49], ["Al", 10.5, 1.5, 1.49], ["Al", 13.48, -13.45, -1.5], ["Al", 13.46, -10.47, -4.49], ["Al", 13.46, -10.47, -1.5], ["Al", 13.44, -10.45, 1.48], ["Al", 13.44, -10.45, 4.49], ["Al", 13.48, -7.5, -4.47], ["Al", 13.46, -7.48, -1.49], ["Al", 13.46, -7.48, 1.5], ["Al", 13.46, -7.48, 4.49], ["Al", 13.46, -7.48, 7.48], ["Al", 13.48, -4.49, -7.49], ["Al", 13.46, -4.51, -4.49], ["Al", 13.45, -4.5, -1.49], ["Al", 13.45, -4.51, 1.52], ["Al", 13.46, -4.49, 4.49], ["Al", 16.45, -10.47, -4.5], ["Al", 13.47, -1.47, -4.48], ["Al", 13.45, -1.49, -1.49], ["Al", 13.45, -1.49, 1.52], ["Al", 13.44, -1.52, 4.47], ["Al", 13.44, 1.52, 1.52], ["Al", 16.43, -4.48, -7.5], ["Al", 16.42, -13.44, -1.52], ["Al", 16.44, -10.47, -1.49], ["Al", 16.44, -10.46, 1.49], ["Al", 1.48, -13.46, 1.5], ["Al", 16.43, -7.5, -4.49], ["Al", 16.43, -7.5, -1.47], ["Al", 1.48, -10.48, -1.49], ["Al", 1.48, -10.48, 1.5], ["Al", 1.48, -10.48, 4.49], ["Al", 16.43, -4.5, -4.5], ["Al", 16.43, -4.49, -1.48], ["Al", 1.48, -7.5, -1.48], ["Al", 1.48, -7.48, 1.49], ["Al", 4.45, -13.49, -7.51], ["Al", 16.43, -1.48, -4.49], ["Al", 1.48, -4.49, -1.49], ["Al", 1.48, -4.51, 1.48], ["Al", 1.48, -1.48, -1.48], ["Al", 4.47, -7.48, -10.5], ["Ru", 14.94, -3.0, 5.98], ["Ru", 17.93, -14.95, -2.99], ["Ru", 2.98, -14.97, -6.0], ["Ru", 2.97, -14.96, -3.0], ["Ru", 2.98, -11.98, -5.99], ["Ru", 2.98, -11.98, -2.99], ["Ru", 2.97, -11.97, 0.0], ["Ru", 2.98, -11.97, 2.99], ["Ru", 2.94, -9.02, -9.03], ["Ru", 2.94, -9.02, -5.95], ["Ru", 2.98, -8.98, -2.99], ["Ru", 2.97, -8.98, 0.01], ["Ru", 2.98, -8.98, 2.98], ["Ru", 2.93, -5.95, -9.03], ["Ru", 2.98, -5.98, -5.99], ["Ru", 3.02, -6.02, -2.95], ["Ru", 2.97, -5.98, 0.0], ["Ru", 2.98, -5.99, 2.98], ["Ru", 3.01, -2.96, -6.02], ["Ru", 3.01, -2.95, -2.95], ["Ru", 2.97, -3.0, 0.0], ["Ru", 2.99, 0.01, 0.0], ["Ru", 5.97, -14.96, -6.0], ["Ru", 5.97, -14.96, -3.0], ["Ru", 5.92, -12.02, -6.04], ["Ru", 5.92, -12.01, -2.95], ["Ru", 5.97, -11.97, 0.01], ["Ru", 5.93, -12.01, 2.96], ["Ru", 6.01, -9.03, -9.02], ["Ru", 5.96, -9.03, -6.01], ["Ru", 5.92, -8.98, -2.93], ["Ru", 5.98, -8.98, 0.01], ["Ru", 5.94, -8.94, 2.95], ["Ru", 5.95, -8.93, 6.01], ["Ru", 6.01, -5.95, -9.03], ["Ru", 5.97, -5.89, -5.99], ["Ru", 5.93, -5.94, -2.94], ["Ru", 5.99, -5.98, 0.0], ["Ru", 5.99, -6.0, 2.99], ["Ru", 5.98, -2.99, -5.99], ["Ru", 5.97, -2.98, -2.98], ["Ru", 5.98, -2.99, 0.0], ["Ru", 5.98, -3.0, 2.99], ["Ru", 5.95, -0.03, 0.04], ["Ru", 8.94, -14.91, -3.04], ["Ru", 9.02, -12.02, -6.04], ["Ru", 9.02, -12.02, -2.94], ["Ru", 8.97, -11.97, 0.01], ["Ru", 9.02, -12.01, 2.96], ["Ru", 9.03, -8.98, -6.05], ["Ru", 9.04, -8.98, -2.92], ["Ru", 8.98, -8.98, 0.0], ["Ru", 9.02, -8.94, 2.95], ["Ru", 9.02, -8.94, 6.02], ["Ru", 8.94, -6.02, -9.03], ["Ru", 8.98, -5.98, -5.99], ["Ru", 9.03, -5.93, -2.94], ["Ru", 8.98, -5.98, 0.0], ["Ru", 8.99, -5.99, 2.98], ["Ru", 8.94, -2.95, -5.95], ["Ru", 8.98, -2.98, -2.98], ["Ru", 8.98, -2.99, 0.0], ["Ru", 8.99, -3.0, 2.99], ["Ru", 9.02, -0.04, 0.04], ["Ru", 12.02, -14.92, -3.03], ["Ru", 11.97, -11.97, -6.0], ["Ru", 11.97, -11.97, -2.99], ["Ru", 11.98, -11.97, 0.01], ["Ru", 11.96, -11.96, 3.0], ["Ru", 11.97, -8.98, -5.99], ["Ru", 11.97, -8.98, -2.99], ["Ru", 11.97, -8.97, 0.0], ["Ru", 11.96, -8.97, 2.99], ["Ru", 11.96, -8.97, 5.98], ["Ru", 12.02, -6.02, -9.03], ["Ru", 12.01, -6.03, -5.96], ["Ru", 11.97, -5.98, -2.99], ["Ru", 11.97, -5.98, 0.01], ["Ru", 11.96, -5.99, 3.0], ["Ru", 11.97, -5.98, 5.98], ["Ru", 12.02, -2.96, -5.95], ["Ru", 11.97, -2.99, -2.99], ["Ru", 11.98, -3.0, 0.01], ["Ru", 11.97, -3.01, 2.99], ["Ru", 11.97, 0.0, 0.0], ["Ru", 11.96, 0.0, 3.0], ["Ru", 14.95, -14.95, -2.99], ["Ru", 14.96, -11.95, -3.0], ["Ru", 14.95, -11.96, 0.0], ["Ru", 14.91, -11.92, 2.96], ["Ru", 14.95, -8.99, -5.99], ["Ru", 14.95, -8.99, -2.99], ["Ru", 14.94, -8.98, 0.0], ["Ru", 14.95, -8.98, 2.99], ["Ru", 14.95, -8.97, 5.99], ["Ru", 14.95, -6.0, -5.99], ["Ru", 14.95, -5.99, -2.99], ["Ru", 14.95, -5.99, 0.01], ["Ru", 14.95, -5.99, 3.0], ["Ru", 14.94, -5.99, 5.98], ["Ru", 14.95, -2.99, -5.99], ["Ru", 14.91, -3.03, -3.03], ["Ru", 14.9, -3.03, 0.05], ["Ru", 14.95, -3.0, 2.99], ["Ru", 14.9, 0.05, 0.05], ["Ru", 14.95, 0.01, 3.0], ["Hf", 4.47, -7.49, -7.52], ["Hf", 7.49, -10.55, -4.48], ["Hf", 7.48, -10.47, 4.48], ["Hf", 7.47, -7.44, -4.46], ["Hf", 10.49, -4.47, -7.5], ["Hf", 1.47, -4.48, -4.47]]}, "run_times": ["relaxations with the learned potential PET-MAD, and not DFT, 4 runs (212 atoms): 24 to 30 s each on 4 vCPUs (AMD EPYC).", "PBEsol relaxation, in VASP, 4 runs (212 atoms): 563 to 1,776 s each on 32 vCPUs (AMD EPYC).", "r²SCAN single point with optical matrix elements, in VASP, 6 runs (212 atoms): 1,900 to 3,670 s each on 32 vCPUs (AMD EPYC).", "PBEsol single point with optical matrix elements, in VASP, 6 runs (212 atoms): 965 to 2,241 s each on 32 vCPUs (AMD EPYC, Intel Xeon).", "LDA single point with optical matrix elements, in VASP, 6 runs (212 atoms): 1,681 to 2,529 s each on 32 vCPUs (AMD EPYC, Intel Xeon)."]}